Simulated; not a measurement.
{"material": "amorphous SiO₂/largely crystalline HfO₂ with an oxide layer of 50% Sc and 50% Zr", "family": "dipole layers between amorphous silica and largely crystalline hafnia", "design": {"dopant": "Sc", "codopant": "Zr", "share": 50}, "added_cations_1e14_per_cm2": {"Sc": 3.63, "Zr": 3.63}, "method": "Learned potentials made this structure. NEP89 quenched the two films, and PET-MAD relaxed them, and then, with every mass set to 25 u, melted the middle of the stack at 5000 K, held it at 3200 K for 4.5 ps, cooled it to 1400 K in 9 ps and then to 100 K, and relaxed it. r²SCAN at 500 eV (PAW, Γ point, dipole correction) then relaxed it for up to 12 steps, towards 0.12 eV/Å. Atoms tagged 0 stayed where the potentials put them, and those tagged 2 moved as one body. The undoped stacks' and crystalline oxides' values were calculated beforehand in the DFT code, with the same PAW files. A threshold shift is the vacuum step of a blank, which is the same stack with a layer of HfO₂, less this stack's.", "check_against_measurements": "This method missed its check: for six elements, differences between mean shifts were 0.32 V off, where 0.25 was allowed and predicting no change gives 0.44. That supports a large change's direction, and not its size. The other quantities are unchecked. Measured with Sc alone, in other stacks: −0.05 V for a whole film of its oxide, with fixed charge taken out (Adachi et al., ECS Transactions 11(4), 157, 2007). No measured shift was compared for Zr.", "limits": "There is no silicon channel, gate metal or fixed charge, and the layer was put at the interface by hand. The potentials have no explicit long-range electrostatics. PET-MAD's energies favour large dipoles more than r²SCAN's do, so it probably exaggerates differences between layers. The slab's free faces can set its gap. The melt's height is fixed by an assumed volume for each oxide, which the added thickness mostly repeats.", "note": "This is one small glass. Its step scatters from glass to glass by 0.6 to 1.2 V, depending on the layer, so only the mean of many is a prediction. A state's shares are as the DFT code divides it among the atoms, and another division would give other shares.", "zero_of_the_shifts": "The blank only adds HfO₂ to HfO₂, which should shift nothing, yet its vacuum step lies 0.26 ± 0.05 V from that of the stack with no layer, for an unknown cause. So the zero of these shifts is unsure by about that much, and those from the blank were mostly more negative than the measured ones. This layer's mean shift is negative from the blank and positive from the stack with no layer, so the calculation doesn't show which way it moves a threshold.", "threshold_shift_of_all_cells_V": {"mean": -0.01, "standard_error": 0.059, "cells": 127, "mean_from_the_stack_with_no_layer": 0.251}, "r2SCAN": {"vacuum_step_hafnia_less_silica_eV": -1.482, "slab_gap_eV": 4.219, "highest_filled_state_shares": {"O": 0.95, "Si": 0.0, "Hf": 0.04, "Zr": 0.01, "Sc": 0.0}, "lowest_empty_state_shares": {"O": 0.37, "Si": 0.0, "Hf": 0.49, "Zr": 0.03, "Sc": 0.1}, "threshold_shift_V": -0.144, "largest_force_left_eV_per_angstrom": 0.114, "dopants": {"Sc": {"effective_coordination_number": 5.33, "oxygen_bond_angstrom": 2.114, "share_of_its_oxygens_on_Si": 0.21, "share_of_its_oxygens_on_Hf": 0.75}, "Zr": {"effective_coordination_number": 5.22, "oxygen_bond_angstrom": 2.072, "share_of_its_oxygens_on_Si": 0.38, "share_of_its_oxygens_on_Hf": 0.57}}, "Si_O_Si_bridges": 42, "oxygens_on_one_Si": 12, "O_O_bonds": 0}, "structure_from_the_learned_potentials": {"cell_angstrom": [10.5, 10.5, 29.0], "elements": "O Si O O O O O O O O O O O Si Si Si O O Si Si O O O O Si Si O Si Si O Si O Si O O O O Si O Si Si O O O Si O O O O O Si O O O O O O O Si O Si O Si O O Si Si Si Si O O O O Hf O O O Hf O O O Hf O O Hf O O Hf Hf O O Hf O O O O Hf O O O O Hf Hf O Hf O Hf Hf O Hf O O O Hf O O Hf O O Hf O O O Hf Hf O Hf O O O O Hf Hf O O Hf O O O O O Hf O O O Zr O O O Zr O O O Zr O Sc O O O Sc Zr O Sc O Sc O", "tags": "1001100011101111001100100000111001101100011111010110100111100001110011001211212221112211222111111221212222212112122211212211211122122112211122211111111111111111111111", "positions_angstrom": [[9.464, 8.648, 12.559], [8.002, 7.991, 6.107], [7.133, 3.147, 7.478], [7.795, 6.6, 9.57], [2.277, 5.483, 10.911], [8.863, 3.274, 5.57], [6.727, 7.056, 5.72], [1.797, 2.548, 8.557], [10.344, 6.495, 11.17], [7.698, 6.906, 15.423], [5.052, 6.932, 14.67], [3.029, 1.208, 6.643], [9.278, 1.983, 15.294], [8.045, 9.345, 12.945], [8.358, 5.455, 16.055], [3.568, 6.682, 13.826], [7.755, 9.486, 5.445], [6.931, 1.698, 5.221], [6.629, 6.831, 14.08], [2.716, 9.215, 11.914], [6.109, 5.636, 7.853], [7.339, 0.576, 7.581], [0.148, 4.048, 10.075], [2.779, 5.827, 8.458], [5.842, 5.8, 6.266], [6.678, 1.872, 8.348], [9.803, 2.257, 8.025], [6.895, 0.259, 6.022], [4.32, 8.87, 9.552], [5.69, 3.792, 18.805], [0.711, 5.112, 11.199], [10.271, 7.116, 8.238], [10.006, 3.238, 6.707], [1.318, 8.659, 11.289], [5.854, 2.221, 12.002], [5.298, 10.439, 6.025], [6.663, 5.407, 13.367], [7.262, 1.621, 11.5], [10.113, 4.796, 7.153], [2.876, 5.554, 6.859], [8.895, 7.682, 8.896], [7.224, 1.804, 9.872], [8.443, 2.512, 12.199], [6.957, 8.12, 13.156], [10.315, 8.116, 11.279], [2.786, 2.712, 12.173], [8.03, 8.326, 7.691], [4.968, 5.766, 10.135], [1.516, 6.285, 6.274], [3.984, 9.678, 10.94], [1.625, 1.591, 12.093], [4.183, 9.732, 8.19], [7.497, 0.039, 11.984], [0.881, 2.665, 6.058], [4.234, 6.1, 6.135], [9.424, 8.68, 10.036], [3.218, 8.025, 12.967], [3.226, 7.719, 9.827], [3.356, 6.119, 9.906], [3.01, 3.944, 6.665], [10.464, 6.344, 6.814], [6.355, 4.455, 5.45], [4.367, 0.51, 7.228], [0.573, 4.536, 12.718], [0.704, 1.585, 10.678], [6.186, 6.511, 9.24], [2.219, 2.569, 6.977], [7.271, 3.165, 5.865], [0.404, 2.58, 9.374], [5.733, 8.086, 9.344], [9.401, 7.14, 5.808], [5.075, 1.674, 8.131], [3.723, 4.878, 19.942], [9.132, 10.213, 23.351], [1.727, 2.182, 18.131], [3.948, 7.368, 20.148], [5.632, 8.75, 21.958], [9.183, 0.932, 19.66], [2.132, 0.973, 21.771], [2.132, 3.498, 21.96], [7.382, 1.007, 23.727], [0.539, 1.79, 16.455], [4.136, 3.325, 14.677], [2.577, 6.346, 15.114], [7.381, 7.631, 22.248], [3.88, 6.258, 23.719], [9.424, 2.217, 18.058], [4.098, 6.972, 16.722], [2.132, 10.215, 23.353], [3.883, 9.065, 23.779], [9.13, 0.967, 21.768], [5.63, 5.758, 19.69], [1.532, 4.879, 18.396], [7.406, 10.47, 19.53], [4.312, 2.058, 17.497], [9.337, 5.413, 17.434], [9.045, 8.804, 16.148], [3.882, 1.007, 23.723], [2.132, 8.748, 21.96], [3.782, 1.984, 20.025], [5.632, 6.224, 21.766], [1.889, 0.885, 19.675], [3.882, 2.382, 22.252], [9.132, 3.493, 21.963], [5.632, 4.967, 23.348], [7.379, 3.817, 23.778], [3.88, 7.634, 22.249], [1.055, 5.664, 16.574], [7.381, 9.065, 23.774], [7.875, 3.539, 18.318], [3.964, 4.821, 16.99], [0.383, 3.814, 23.778], [7.545, 2.382, 20.041], [5.633, 10.216, 23.351], [9.133, 8.744, 21.96], [0.379, 6.255, 23.728], [8.965, 6.668, 19.466], [5.117, 10.238, 18.365], [9.135, 6.217, 21.767], [2.308, 6.335, 19.701], [2.126, 6.222, 21.769], [3.882, 3.817, 23.777], [3.904, 8.779, 16.142], [3.779, 0.17, 16.636], [0.381, 7.628, 22.253], [0.348, 2.09, 20.263], [5.723, 1.421, 19.207], [6.842, 1.984, 17.374], [0.382, 9.064, 23.779], [7.381, 6.258, 23.719], [7.261, 7.529, 20.131], [2.131, 4.966, 23.351], [7.381, 2.38, 22.253], [2.133, 0.914, 15.768], [5.337, 0.664, 15.414], [0.382, 2.379, 22.252], [5.632, 3.499, 21.957], [2.432, 10.03, 18.263], [7.112, 4.604, 16.63], [0.423, 7.262, 19.915], [5.634, 0.973, 21.771], [9.132, 4.965, 23.351], [0.38, 1.005, 23.723], [8.773, 8.088, 18.09], [0.216, 10.095, 19.549], [3.275, 3.552, 18.46], [10.308, 10.187, 16.778], [0.7, 2.05, 13.383], [2.226, 0.133, 12.513], [9.548, 3.201, 13.709], [2.323, 7.158, 17.756], [7.692, 5.123, 19.574], [1.096, 3.773, 15.687], [5.46, 3.702, 13.246], [9.236, 4.901, 14.854], [5.385, 3.331, 16.312], [8.334, 9.926, 14.442], [6.703, 2.865, 14.636], [0.114, 7.459, 16.325], [6.697, 8.929, 18.523], [7.225, 0.974, 15.577], [5.618, 6.98, 18.041], [0.878, 8.858, 18.033], [7.379, 9.744, 16.771], [2.316, 3.746, 13.811], [3.768, 5.287, 13.057]]}, "structure_after_r2SCAN": {"cell_angstrom": [10.5, 10.5, 29.0], "elements": "O Si O O O O O O O O O O O Si Si Si O O Si Si O O O O Si Si O Si Si O Si O Si O O O O Si O Si Si O O O Si O O O O O Si O O O O O O O Si O Si O Si O O Si Si Si Si O O O O Hf O O O Hf O O O Hf O O Hf O O Hf Hf O O Hf O O O O Hf O O O O Hf Hf O Hf O Hf Hf O Hf O O O Hf O O Hf O O Hf O O O Hf Hf O Hf O O O O Hf Hf O O Hf O O O O O Hf O O O Zr O O O Zr O O O Zr O Sc O O O Sc Zr O Sc O Sc O", "tags": "1001100011101111001100100000111001101100011111010110100111100001110011001211212221112211222111111221212222212112122211212211211122122112211122211111111111111111111111", "positions_angstrom": [[9.379, 8.861, 12.468], [8.002, 7.991, 6.107], [7.133, 3.147, 7.478], [7.79, 6.612, 9.579], [2.222, 5.56, 10.861], [8.863, 3.274, 5.57], [6.727, 7.056, 5.72], [1.797, 2.548, 8.557], [10.316, 6.678, 11.074], [7.597, 7.34, 15.223], [4.954, 7.256, 14.521], [3.029, 1.208, 6.643], [9.146, 2.399, 15.161], [7.977, 9.634, 12.802], [8.262, 5.913, 15.864], [3.475, 6.96, 13.69], [7.755, 9.486, 5.445], [6.931, 1.698, 5.221], [6.519, 7.192, 13.905], [2.627, 9.454, 11.817], [6.109, 5.636, 7.853], [7.339, 0.576, 7.581], [0.123, 4.167, 9.977], [2.779, 5.827, 8.458], [5.842, 5.8, 6.266], [6.678, 1.872, 8.348], [9.803, 2.257, 8.025], [6.895, 0.259, 6.022], [4.311, 8.908, 9.558], [5.567, 4.295, 18.583], [0.647, 5.266, 11.084], [10.271, 7.116, 8.238], [10.006, 3.238, 6.707], [1.24, 8.888, 11.174], [5.794, 2.496, 11.889], [5.298, 10.439, 6.025], [6.584, 5.784, 13.171], [7.211, 1.888, 11.436], [10.113, 4.796, 7.153], [2.876, 5.554, 6.859], [8.895, 7.682, 8.896], [7.245, 1.971, 9.826], [8.371, 2.812, 12.104], [6.82, 8.482, 12.98], [10.256, 8.302, 11.207], [2.646, 2.914, 12.091], [8.03, 8.326, 7.691], [4.96, 5.778, 10.136], [1.516, 6.285, 6.274], [3.917, 9.828, 10.85], [1.489, 1.788, 12.07], [4.183, 9.732, 8.19], [7.458, 0.306, 11.827], [0.881, 2.665, 6.058], [4.234, 6.1, 6.135], [9.363, 8.798, 9.946], [3.131, 8.296, 12.861], [3.228, 7.755, 9.848], [3.352, 6.155, 9.899], [3.01, 3.944, 6.665], [10.464, 6.344, 6.814], [6.355, 4.455, 5.45], [4.367, 0.51, 7.228], [0.48, 4.754, 12.615], [0.582, 1.702, 10.663], [6.181, 6.526, 9.239], [2.219, 2.569, 6.977], [7.271, 3.165, 5.865], [0.375, 2.656, 9.339], [5.721, 8.1, 9.374], [9.401, 7.14, 5.808], [5.075, 1.674, 8.131], [3.603, 5.414, 19.711], [8.984, 10.807, 23.118], [1.595, 2.68, 17.908], [3.778, 7.932, 19.91], [5.483, 9.343, 21.725], [9.043, 1.463, 19.45], [1.984, 1.566, 21.538], [1.984, 4.092, 21.726], [7.234, 1.6, 23.494], [0.449, 2.2, 16.251], [4.087, 3.675, 14.507], [2.453, 6.731, 14.954], [7.233, 8.225, 22.014], [3.732, 6.851, 23.486], [9.281, 2.712, 17.848], [3.965, 7.449, 16.535], [1.984, 10.808, 23.119], [3.735, 9.659, 23.546], [8.982, 1.561, 21.535], [5.505, 6.274, 19.482], [1.399, 5.374, 18.178], [7.27, 10.997, 19.329], [4.19, 2.543, 17.309], [9.208, 5.891, 17.261], [8.95, 9.243, 15.947], [3.734, 1.601, 23.489], [1.984, 9.342, 21.727], [3.63, 2.539, 19.813], [5.484, 6.818, 21.533], [1.746, 1.417, 19.455], [3.733, 2.976, 22.019], [8.983, 4.086, 21.73], [5.484, 5.56, 23.115], [7.23, 4.411, 23.544], [3.732, 8.227, 22.016], [0.898, 6.1, 16.347], [7.232, 9.659, 23.541], [7.75, 4.05, 18.118], [3.855, 5.288, 16.767], [0.235, 4.408, 23.544], [7.408, 2.922, 19.834], [5.484, 10.81, 23.118], [8.985, 9.338, 21.726], [0.231, 6.849, 23.494], [8.828, 7.187, 19.269], [4.99, 10.749, 18.18], [8.987, 6.81, 21.534], [2.174, 6.851, 19.477], [1.978, 6.815, 21.536], [3.734, 4.41, 23.544], [3.842, 9.248, 15.927], [3.7, 0.644, 16.426], [0.233, 8.221, 22.02], [0.208, 2.643, 20.034], [5.586, 1.943, 19.012], [6.721, 2.475, 17.184], [0.234, 9.658, 23.546], [7.233, 6.852, 23.486], [7.124, 8.071, 19.907], [1.983, 5.559, 23.118], [7.232, 2.974, 22.02], [2.086, 1.426, 15.541], [5.251, 1.144, 15.22], [0.234, 2.973, 22.018], [5.483, 4.093, 21.724], [2.305, 10.539, 18.055], [7.002, 5.073, 16.414], [0.292, 7.808, 19.681], [5.486, 1.567, 21.537], [8.984, 5.558, 23.118], [0.231, 1.598, 23.49], [8.673, 8.586, 17.891], [0.076, 10.642, 19.316], [3.149, 4.061, 18.238], [10.241, 10.625, 16.537], [0.546, 2.282, 13.325], [2.138, 0.345, 12.458], [9.442, 3.582, 13.584], [2.186, 7.647, 17.527], [7.548, 5.648, 19.371], [0.97, 4.168, 15.487], [5.404, 4.046, 13.06], [9.187, 5.346, 14.705], [5.291, 3.793, 16.134], [8.244, 10.299, 14.26], [6.657, 3.317, 14.454], [-0.02, 7.891, 16.09], [6.566, 9.448, 18.322], [7.14, 1.426, 15.412], [5.49, 7.471, 17.837], [0.762, 9.345, 17.851], [7.295, 10.228, 16.588], [2.238, 3.968, 13.717], [3.683, 5.577, 12.926]]}, "run_times": ["melt and quench of 2 cells with the learned potential PET-MAD, 64 runs (166 atoms): 2,042 to 5,586 s each on 4 vCPUs (AMD EPYC, Intel Xeon).", "r²SCAN relaxation, 128 runs (166 atoms): 121 to 901 s each on 16 vCPUs (AMD EPYC, Intel Xeon).", "HSE06 single point, 4 runs (166 atoms): 577 to 1,641 s each on 16 vCPUs (AMD EPYC, Intel Xeon)."]}